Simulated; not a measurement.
{"formula": "TiTa2Ru5B2", "space_group": "P4/mbm", "property": "relaxed structure and formation energy", "method": {"name": "r²SCAN", "program": "dft", "known_error": "On alloys and other crystals with few anions or none in our tests, it missed measured formation enthalpies by 0.05 eV per atom and volumes by 1.5% on average. Its competing phases and elements may have used any of our builds. Put on one zero, their energies agreed within 0.13 meV per atom in nine of ten, but about one magnetic run in fifty ended in another state."}, "notes": ["A learned potential took the relaxation's first steps, and DFT finished it. No distortion of lower symmetry was looked for, except any that an order of spins or orbitals brings, so the crystal may be unstable against one.", "The values with spin–orbit coupling rest on a further run, with no atom moved. All the others leave it out.", "The hull is built from a list of measured and predicted phases of these elements, in the same method. Most of those were relaxed by a learned potential and then loosely by DFT, which in a few left the potential's cell as it was.", "In our tests the cohesive energies of 22 transition metals missed by 0.4 eV per atom on average, and a compound carries its elements' errors in proportion.", "The states at the Fermi level are averaged over about 0.1 eV.", "A label such as Ru1 counts that element's sites, in the structure's order.", "Our list of phases has no other structure of this formula, so none was compared."], "structure": {"cell": {"a": 9.274, "c": 3.002}, "sites": [["Ti", "2a", 0, 0, 0], ["Ta", "4g", 0.1769, 0.6769, 0], ["Ru", "2c", 0, 0.5, 0.5], ["Ru", "8j", 0.0708, 0.2159, 0.5], ["B", "4g", 0.3763, 0.8763, 0]], "relaxed_in": "r²SCAN", "before_relaxation": {"source": "a calculated one from the Alexandria database", "space_group": "P4/mbm", "cell": {"a": 9.347, "c": 3.019}, "sites": [["Ti", "2a", 0, 0, 0], ["Ta", "4g", 0.1772, 0.6772, 0], ["Ru", "2c", 0, 0.5, 0.5], ["Ru", "8j", 0.0703, 0.2161, 0.5], ["B", "4g", 0.3762, 0.8762, 0]]}}, "values": {"formation_energy_eV_per_atom": -0.66, "energy_above_hull_meV_per_atom": 0, "cohesive_energy_eV_per_atom": 7.11, "band_gap_eV": 0.0, "states_at_fermi_level_per_eV_per_atom": 0.22, "unenhanced_sommerfeld_coefficient_mJ_per_K2_per_mol_of_atoms": 0.51, "density_g_per_cm3": 12.05, "volume_Å3_per_atom": 12.91, "magnetic_order": "none", "formation_energy_with_spin_orbit_eV_per_atom": -0.661, "band_gap_with_spin_orbit_eV": 0.0, "states_at_fermi_level_with_spin_orbit_per_eV_per_atom": 0.22, "dimensions_of_bonding": 3, "is_polar": false, "nearest_neighbours_Å": {"Ru–B": 2.17, "Ti–Ru": 2.59, "Ta–B": 2.62}, "neighbours": {"Ti": "8 Ru at 2.59 Å, 2 Ti at 3.00 Å and 4 Ta at 3.42 Å", "Ta": "3 B (1 at 2.62 and 2 at 2.83 Å), 10 Ru (2 at 2.76, 4 at 2.80 and 4 at 2.92 Å), 2 Ta at 3.00 Å and 2 Ti at 3.42 Å", "Ru1": "4 B at 2.21 Å, 6 Ru (4 at 2.72 and 2 at 3.00 Å) and 4 Ta at 2.76 Å", "Ru2": "2 B at 2.17 Å (88° apart), 2 Ti at 2.59 Å, 6 Ru at 2.72 to 3.00 Å and 4 Ta (2 at 2.80 and 2 at 2.92 Å)", "B": "6 Ru (4 at 2.17 and 2 at 2.21 Å) and 3 Ta (1 at 2.62 and 2 at 2.83 Å)"}, "lowest_mixture_of_other_formulas": [{"formula": "Ta3Ru5B2", "space_group": "P4/mbm", "share_of_atoms": 0.667, "formation_energy_eV_per_atom": -0.583, "structure_is_from": "the Materials Project"}, {"formula": "Ti11Ru18B8", "space_group": "P4/mbm", "share_of_atoms": 0.308, "formation_energy_eV_per_atom": -0.702, "structure_is_by_analogy": true}, {"formula": "TiRu", "space_group": "Pm-3m", "share_of_atoms": 0.017, "formation_energy_eV_per_atom": -0.839, "structure_is_from": "the Materials Project"}, {"formula": "Ru", "share_of_atoms": 0.008}], "energy_above_that_mixture_meV_per_atom": -41}, "notes_on_the_results": {"notes": ["The formation energy is relative to ω-Ti (lower in r²SCAN than its usual form), bcc Ta, hcp Ru and α-rhombohedral B.", "The relaxed crystal is itself among the listed phases, one from Alexandria.", "No lower state came from starting with parallel spins.", "Its electrons could fill whole bands, but these overlap the next by at least 0.81 eV."]}, "run_times": {"relaxation_and_ground_state": ["The learned potential PET-MAD, first guess at the structure, which DFT may not use (20 atoms): 15 s on 4 vCPUs (AMD EPYC).", "r²SCAN single point, 4 runs (20 atoms): from 16 s (126 k-points, light settings) to 30 s (126 k-points, spin-polarised, light settings) on 4 vCPUs (Intel Xeon), summing to 95 s.", "r²SCAN single point (20 atoms, 352 k-points): 10 s on 16 vCPUs (Intel Xeon).", "r²SCAN relaxation (20 atoms, 144 k-points, 5 steps): 13 s on 16 vCPUs (AMD EPYC).", "r²SCAN single point with band energies (20 atoms, 162 k-points, bands at 114 k-points): 15 s on 16 vCPUs (AMD EPYC).", "r²SCAN single point with density of states (20 atoms, 108 k-points, 864-point k-mesh for the density of states): 12 s on 16 vCPUs (AMD EPYC).", "r²SCAN+SOC single point with density of states (20 atoms, 108 k-points, 864-point k-mesh for the density of states): 44 s on 16 vCPUs (AMD EPYC).", "Together these used 32 vCPU-minutes."]}}